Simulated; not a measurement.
{"formula": "Pb2O3", "space_group": "R-3", "property": "surface energy and band edges", "of": {"face": "(0 0 0 1)", "termination": "Pb, with 3 O at 1.05 Å beneath it as cut"}, "method": {"name": "r²SCAN on a slab, with HSE06 for the band edges that are marked so", "program": "dft", "known_error": "In our tests on ten faces, ionisation energies were on average 0.4 eV off in HSE06 and 0.8 in r²SCAN, and up to 1.1 and 1.7 too low (MgO), and seven faces' affinities 0.3 and 0.4 eV off on average, and up to 0.9 and 1.2; the surface energy is untested."}, "notes": ["Layers, chains or molecules can stay where the learned potential left them, with forces under the limit, so the outer atoms' moves are unsure.", "The cut breaks no bond between nearest neighbours.", "The slab is bare and stoichiometric. A learned potential (PET-OMat) chose its cut and starting positions, from which r²SCAN relaxed it, with its middle held. A reconstruction may have been missed.", "The remaining notes are on the crystal's structure and ground state.", "The gap in r²SCAN is typically 20 to 30% too narrow, by our tests."], "caution": "Some of these results are doubtful; see the notes after them.", "values": {"surface_energy_J_per_m2": 0.062, "cleavage_energy_meV_per_A2": 7.7, "ionisation_energy_eV": 5.1, "electron_affinity_eV": 3.07, "ionisation_energy_hse06_eV": 5.45, "electron_affinity_hse06_eV": 2.8, "gap_at_face_eV": 2.04, "tensile_surface_stress_averaged_over_directions_N_per_m": 0.4, "outer_atoms_move_out_from_slab_middle_A": {"Pb": -0.04}}, "structure": {"cell": {"a": 5.693, "c": 19.052}, "sites": [["Pb", "6c", 0, 0, 0.1173], ["Pb", "6c", 0, 0, 0.3356], ["O", "18f", 0.0042, 0.3578, 0.938]], "relaxed_in": "r²SCAN", "starting_structure": "a calculated one from the Open Quantum Materials Database", "slab": {"atoms": 40, "thickness_A": 25.4, "surface_cell": {"a": 5.69, "b": 5.69, "gamma": 120.0}}}, "ground_state": {"method": "r²SCAN", "program": "dft", "energy_above_hull_meV_per_atom": 30, "magnetic_order": "none"}, "notes_on_the_results": {"notes": ["The face is weakly bound and r²SCAN lacks long-range dispersion forces, so its surface energy may be too low.", "The values leave out spin–orbit coupling, which takes the crystal's gap from 2.04 to 1.98 eV, and can move both band edges.", "The remaining notes are on the crystal's structure and ground state.", "Another structure of this formula, one from the Materials Project in space group P2_1/c, lies 21 meV per atom below the crystal."]}, "run_times": {"this_property": ["The learned potential PET-OMat, first guess at the structure, which DFT may not use (10 atoms): 9 s on 4 vCPUs (AMD EPYC).", "The learned potential PET-OMat, screening and relaxations of candidate slabs, 2 runs (at most 128 atoms): 1.7 min (1 face) and 6.7 min (14 faces) on 16 vCPUs (AMD EPYC).", "r²SCAN relaxation in a fixed cell, 6 runs (cell with vacuum): from 10 s (30 atoms, 9 k-points, 6 steps) to 4.9 min (90 atoms, 6 k-points, 10 steps) on 16 vCPUs, summing to 9.5 min.", "r²SCAN single point, 4 runs: from 7 s (10 atoms, 4×4×4 k-mesh) to 27 s (30 atoms, 9 k-points, cell with vacuum) on 4 vCPUs (Intel Xeon), summing to 71 s.", "r²SCAN single point, 7 runs (cell with vacuum): from 14 s (40 atoms, 16 k-points) to 2.0 min (90 atoms, 8 k-points) on 16 vCPUs, summing to 4.5 min.", "r²SCAN single point with band energies, 3 runs (cell with vacuum): from 26 s (40 atoms, 16 k-points, bands at 14 k-points) to 4.5 min (90 atoms, 8 k-points, bands at 22 k-points) on 16 vCPUs (Intel Xeon), summing to 8.0 min.", "r²SCAN single point with band energies, 2 runs (10 atoms, bands at 1 k-point): 5 s (50 k-points) and 6 s (4×4×4 k-mesh) on 4 vCPUs (Intel Xeon).", "HSE06 single point with band energies (10 atoms, 4×4×4 k-mesh, bands at 4 k-points): 17 s on 16 vCPUs (AMD EPYC).", "HSE06 single point, 3 runs (cell with vacuum): from 41 s (30 atoms, 9 k-points) to 4.0 min (60 atoms, 3 k-points) on 16 vCPUs, summing to 5.9 min.", "Together these used 9.8 vCPU-hours.", "These runs were for 3 cuts of its faces together."]}}